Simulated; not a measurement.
{"formula": "BaCa2Zn2Ge2", "space_group": "R-3m", "property": "plasma frequency and Fermi velocity", "method": {"name": "r²SCAN", "program": "The DFT code and BoltzTraP2 26.3.1", "known_error": "In our tests on 28 metals, its plasma frequencies missed the measured ones by 13% in the median and were mostly too high, most of all in the magnets Fe and FeSn, at 1.7 and 2.6 times the measured."}, "notes": ["BoltzTraP2 interpolated the bands from 319 irreducible k-points. The sums over the Fermi surface are at 300 K, without spin–orbit coupling. The plasma frequency is Drude's, unscreened. All electrons are taken to have one mean free path λ, which isn't calculated. Correlations that make electrons heavier are left out."], "structure": {"cell": {"a": 4.537, "c": 29.48}, "sites": [["Ba", "3a", 0, 0, 0], ["Ca", "6c", 0, 0, 0.1346], ["Zn", "6c", 0, 0, 0.4214], ["Ge", "6c", 0, 0, 0.2513]], "relaxed_in": "r²SCAN", "starting_structure": "a calculated one from the Alexandria database"}, "values": {"plasma_frequency_eV": 2.94, "rms_fermi_velocity_1e5_m_per_s": 4.87, "resistivity_times_mean_free_path_1e-16_ohm_m2": 29.2, "lowest_plasma_frequency_eV": 1.12, "highest_plasma_frequency_eV": 3.52, "resistivity_times_mean_free_path_along_best_axis_1e-16_ohm_m2": 20.7, "resistivity_times_mean_free_path_along_worst_axis_1e-16_ohm_m2": 165}, "ground_state": {"method": "r²SCAN", "program": "dft", "energy_above_hull_meV_per_atom": 122, "magnetic_order": "none"}, "notes_on_the_results": {"notes": ["The plasma frequency is 3.52 eV in the ab plane and 1.12 along c, with a root mean square of 2.94. On their own k-mesh, these sums have 0.35 states per eV and atom at the Fermi level.", "The resistivity times λ is 20.7 × 10⁻¹⁶ Ω m² in the ab plane and 165 along c, with a harmonic mean of 29.2."]}, "run_times": {"this_property": ["r²SCAN single point with band energies, 2 runs (7 atoms, 338 k-points): 20 s (bands at 50 k-points) and 28 s (bands at 144 k-points) on 4 vCPUs (Intel Xeon).", "r²SCAN single point with band energies, 3 runs (7 atoms, 338 k-points): from 8 s (bands at 319 k-points) to 28 s (bands at 320 k-points) on 16 vCPUs, summing to 57 s.", "BoltzTraP2, band interpolation and Boltzmann transport, 3 runs (7 atoms, 3 bands): from 3 s (144 irreducible k-points) to 4 s (50 irreducible k-points) on 4 vCPUs (AMD EPYC), summing to 10 s.", "Together these used 19 vCPU-minutes."]}}